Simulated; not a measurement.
{"formula": "CaTi4O8", "space_group": "P-1", "property": "relaxed structure and formation energy", "method": {"name": "r²SCAN+U (U = 1.4 eV on Ti)", "program": "dft", "known_error": "On oxides and halides with a U in our tests, it missed measured formation enthalpies by 0.03 eV per atom and volumes by 1% on average. Its competing phases and elements may have used any of our builds. Put on one zero, their energies agreed within 0.13 meV per atom in nine of ten, but about one magnetic run in fifty ended in another state."}, "notes": ["A learned potential took the relaxation's first steps, and DFT finished it. No distortion of lower symmetry was looked for, except any that an order of spins or orbitals brings, so the crystal may be unstable against one.", "The hull is built from a list of measured and predicted phases of these elements, in the same method. Most of those were relaxed by a learned potential and then loosely by DFT, which in a few left the potential's cell as it was.", "The energies of the metals with a U, and of O₂, F₂ and Cl₂, each have a shift that is fitted to measured formation enthalpies.", "A label such as Ti1 counts that element's sites, in the structure's order.", "The formation energy is relative to fcc Ca, Ti's fitted energy and O₂'s fitted energy.", "In our tests on six oxides and oxyhalides of Ti or V with one d electron, the gap in r²SCAN with a U was 0.1 to 0.7 eV too narrow in three, but about 0.8 too wide in the three whose measured gaps are only 0.1 to 0.2 eV.", "r²SCAN+U can choose the wrong magnetic order, or give one to a crystal that really has none.", "A U can give moments to a compound with one d electron that really has none, as it does the metal SrVO₃, and VO₂, whose ions really pair.", "With a U, an order of the d orbitals can distort a crystal far more than it really does."], "caution": "Some of these results are doubtful; see the notes after them.", "values": {"formation_energy_eV_per_atom": -3.235, "energy_above_hull_meV_per_atom": 76, "band_gap_eV": 0.86, "gap_is_direct": false, "least_direct_gap_eV": 0.94, "density_g_per_cm3": 3.45, "volume_Å3_per_atom": 13.31, "magnetic_order": "antiferromagnetic", "kind_of_order_is_decided_in_this_method": true, "net_moment_μB_per_formula_unit": 0.0, "dimensions_of_bonding": 3, "is_polar": false, "nearest_neighbours_Å": {"Ti–O": 1.87, "Ca–O": 2.37}, "neighbours": {"Ca": "6 O (2 at 2.37 and 4 at 2.38 Å)", "Ti1": "6 O at 1.87 to 2.18 Å [TiO₆ octahedron, uneven bonds, angles 81 to 114°]", "Ti2": "6 O at 1.97 to 2.14 Å [TiO₆ octahedron, angles 80 to 104°]", "O1": "3 Ti (1 at 1.89, 1 at 2.11 and 1 at 2.18 Å) and 1 Ca at 2.37 Å", "O2": "3 Ti (1 at 1.87, 1 at 2.14 and 1 at 2.17 Å) and 1 Ca at 2.38 Å", "O3": "3 Ti (1 at 1.97, 1 at 2.02 and 1 at 2.09 Å) and 1 Ca at 2.38 Å", "O4": "3 Ti (1 at 1.87, 1 at 1.99 and 1 at 2.08 Å)"}, "shortest_distances_of_other_pairs_Å": {"Ti–Ti": 2.99, "Ca–Ti": 3.1}, "lowest_mixture_of_other_formulas": [{"formula": "Ti3O5", "space_group": "Cmc2_1", "share_of_atoms": 0.615, "formation_energy_eV_per_atom": -3.22, "structure_is_from": "our own calculations"}, {"formula": "CaTiO3", "space_group": "Pnma", "share_of_atoms": 0.385, "formation_energy_eV_per_atom": -3.455, "structure_is_from": "the Materials Project"}], "energy_above_that_mixture_meV_per_atom": 76}, "structure": {"cell": {"a": 5.997, "b": 6.018, "c": 6.263, "alpha": 61.53, "beta": 77.96, "gamma": 60.61}, "sites": [["Ca", "1a", 0, 0, 0], ["Ti", "2i", 0.0105, 0.7138, 0.5636], ["Ti", "2i", 0.4983, 0.2478, 0.5059], ["O", "2i", 0.1543, 0.3153, 0.695], ["O", "2i", 0.1563, 0.8399, 0.6918], ["O", "2i", 0.303, 0.6902, 0.3324], ["O", "2i", 0.32, 0.1929, 0.3149]], "relaxed_in": "r²SCAN+U (U = 1.4 eV on Ti)", "before_relaxation": {"source": "a calculated one from the Alexandria database", "space_group": "C2/m", "cell": {"a": 10.31, "b": 5.972, "c": 7.547, "beta": 132.09}, "sites": [["Ca", "2a", 0, 0, 0], ["Ti", "4h", 0, 0.2505, 0.5], ["Ti", "4i", 0.2767, 0, 0.5543], ["O", "4i", 0.0065, 0, 0.3264], ["O", "4i", 0.4837, 0, 0.3052], ["O", "8j", 0.2362, 0.2349, 0.3091]]}}, "notes_on_the_results": {"notes": ["The crystal's relaxation began in space group C2/m with 13 atoms in the primitive cell, and didn't keep that symmetry.", "Through its 6 O, Ca shares faces with 2 Ti, and corners with 12 Ti. Through its 6 O, Ti1 shares a face with 1 Ca, edges with 6 Ti, and corners with 2 Ca. Through its 6 O, Ti2 shares edges with 6 Ti, and corners with 4 Ca.", "The Ti₃O₅ in the mixture lies 24 meV per atom below a measured form, which is in space group C2/m (COD 2310725).", "Another structure of this formula, one from the Materials Project in space group R-3m, lies 25 meV per atom above the crystal.", "Against the structure on which the magnetic orders were first compared, the lowest one's relaxation shifts atoms by up to 0.07 Å.", "Occupations of the d shells' natural orbitals, out of 1 for each spin, with U = 1.4 eV on Ti: Ti2, majority 0.93, 0.26, 0.20, 0.12, 0.11 and minority 0.23, 0.19, 0.11, 0.10, 0.07; Ti1, majority 0.30, 0.28, 0.20, 0.19, 0.17 and minority 0.30, 0.28, 0.19, 0.17 × 2.", "The electrons with a U may settle in several states, and this is the lowest that a search found in this cell. The orbitals with a U have less symmetry than the starting structure, and the atoms were free to follow.", "The band gap is indirect, from the zone-boundary point k = (0.5, 0, 0) to Γ. The least direct gap lies at the zone-boundary point k = (0.5, 0, 0). Here k is in the reciprocal axes of the conventional cell."]}, "run_times": {"relaxation_and_ground_state": ["The learned potential PET-MAD, first guess at the structure, which DFT may not use (13 atoms): 14 s on 4 vCPUs (AMD EPYC).", "r²SCAN+U single point, 12 runs (13 atoms): from 9 s (63 k-points, spin-polarised) to 3.1 min (6×6×6 k-mesh, spin-polarised) on 4 vCPUs, summing to 7.5 min.", "r²SCAN+U single point, 45 runs (spin-polarised): from 8 s (13 atoms, 150 k-points, light settings) to 1.8 min (26 atoms, 128 k-points) on 16 vCPUs, summing to 19 min.", "r²SCAN+U search for the lowest filling of the orbitals, 4 runs (spin-polarised, light settings): from 55 s (26 atoms, 8 k-points) to 4.9 min (13 atoms, 16 k-points) on 4 vCPUs, summing to 7.9 min.", "r²SCAN+U relaxation, 5 runs (13 atoms, spin-polarised): from 43 s (108 k-points, 2 steps) to 6.3 min (108 k-points, 7 steps) on 4 vCPUs (Intel Xeon), summing to 14 min.", "r²SCAN+U relaxation, 9 runs (spin-polarised): from 23 s (13 atoms, 216 k-points, 2 steps) to 6.8 min (26 atoms, 128 k-points, 13 steps) on 16 vCPUs (AMD EPYC), summing to 25 min.", "r²SCAN+U single point with band energies, 2 runs (13 atoms, 216 k-points, spin-polarised): 29 s (bands at 44 k-points) and 81 s (bands at 421 k-points) on 16 vCPUs (AMD EPYC).", "Together these used 14 vCPU-hours."]}}